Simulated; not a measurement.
{"series": "Core levels after a step on β-Si₃N₄(0001) with 6.0 NH₂ and 6.0 NH per nm²: first HfL₄ binds at N–H and loses L as HL; and in this step NH₃ replaces the grafted group's L with NH₂, releasing HL", "what_changes": "the ligand L", "about": "These values are gathered from the members' own records, and the series may have further members that aren't given here. A pair of members is compared in the methods that have both. The methods disagree on it if two put it in opposite orders, each by more than any stated margin, and it's otherwise too close to tell if one is within that margin. Signs are counted likewise. A percentage is null where the mean size is within the margin. Agreement between methods doesn't show that they're right.", "quantities": [{"quantity": "Hf 4f7/2 binding energy from the clean face's vacuum level, in eV", "methods_and_checks": ["Plane-wave PAW DFT in VASP 6.6.1, as the difference of total energies with and without a core hole, corrected on a surface for the hole's periodic images. Each functional takes the same structure, which r²SCAN+rVV10 in our DFT code relaxed, mostly from a learned potential's proposal. Each element's binding energies are tied to one measured line, so the functionals' agreement on their size shows little, and it's their changes between members that test them. The runs have a frozen core, and on our test molecules r²SCAN's 2p shifts of Al, Si, P and S were on average 6 to 7% larger than all-electron PySCF's, by up to 0.6 eV, and some metals' were off by as large a share or more. A small shift whose initial- and final-state parts nearly cancel can be off by a larger one. A member with unlike atoms of an element gives the sort that its note names. Unless the quantity names an element, that atom can be of another element from one member to the next, as the one that binds comes first. Outside metals each face has its own zero, its vacuum level, so a change of binding energy between faces includes that of their potentials, and spectra wouldn't show it as it stands. Members can differ in their site and coverage, and their own records have the known errors."], "members": [{"member": "Cl", "note": "4f7/2 of Hf in Cl2H2HfN, bonded to N and 2 Cl, and to 4 N of the surface; its sort is unchecked against measurements", "r²SCAN": 19.92, "HSE06": 19.89, "PBEsol": 19.53}, {"member": "NEtMe", "note": "4f7/2 of Hf in C6H18HfN3, bonded to 3 N, and to 2 N of the surface; its sort is unchecked against measurements", "r²SCAN": 19.15, "HSE06": 19.11, "PBEsol": 18.83}, {"member": "NMe₂", "note": "4f7/2 of Hf in C4H14HfN3, bonded to 3 N, and to 2 N of the surface; its sort is unchecked against measurements", "r²SCAN": 19.08, "HSE06": 19.05, "PBEsol": 18.76}], "agreement": {"margin": 0.1, "all methods": {"on_each_member's_sign": {"agree": 3, "disagree": 0}, "on_each_pair's_order": {"agree": 2, "disagree": 0, "too_close_to_tell": 1}}, "HSE06 against r²SCAN": {"on_each_member's_sign": {"agree": 3, "disagree": 0}, "on_each_pair's_order": {"agree": 2, "disagree": 0, "too_close_to_tell": 1}, "mean_difference": -0.0333, "mean_absolute_difference_as_percent_of_the_mean_size": 0.2, "mean_absolute_difference_in_changes_between_members_as_percent_of_their_mean_size": 1.2}, "PBEsol against r²SCAN": {"on_each_member's_sign": {"agree": 3, "disagree": 0}, "on_each_pair's_order": {"agree": 2, "disagree": 0, "too_close_to_tell": 1}, "mean_difference": -0.343, "mean_absolute_difference_as_percent_of_the_mean_size": 1.8, "mean_absolute_difference_in_changes_between_members_as_percent_of_their_mean_size": 8.3}}}, {"quantity": "N 1s binding energy from the clean face's vacuum level, in eV", "methods_and_checks": ["Plane-wave PAW DFT in VASP 6.6.1, as the difference of total energies with and without a core hole, corrected on a surface for the hole's periodic images. Each functional takes the same structure, which r²SCAN+rVV10 in our DFT code relaxed, mostly from a learned potential's proposal. Each element's binding energies are tied to one measured line, so the functionals' agreement on their size shows little, and it's their changes between members that test them. The runs have a frozen core, and on our test molecules r²SCAN's 2p shifts of Al, Si, P and S were on average 6 to 7% larger than all-electron PySCF's, by up to 0.6 eV, and some metals' were off by as large a share or more. A small shift whose initial- and final-state parts nearly cancel can be off by a larger one. A member with unlike atoms of an element gives the sort that its note names. Unless the quantity names an element, that atom can be of another element from one member to the next, as the one that binds comes first. Outside metals each face has its own zero, its vacuum level, so a change of binding energy between faces includes that of their potentials, and spectra wouldn't show it as it stands. Members can differ in their site and coverage, and their own records have the known errors."], "members": [{"member": "Cl", "note": "1s of N in Cl2H2HfN, bonded to 2 H and Hf; its sort is unchecked against measurements", "r²SCAN": 401.16, "HSE06": 401.16, "PBEsol": 401.23}, {"member": "NEtMe", "note": "1s of N in C6H18HfN3, bonded to 2 H and Hf; its sort is unchecked against measurements", "r²SCAN": 401.23, "HSE06": 401.24, "PBEsol": 401.3}, {"member": "NMe₂", "note": "1s of N in C4H14HfN3, bonded to 2 H and Hf; its sort is unchecked against measurements", "r²SCAN": 401.17, "HSE06": 401.18, "PBEsol": 401.24}], "agreement": {"margin": 0.1, "all methods": {"on_each_member's_sign": {"agree": 3, "disagree": 0}, "on_each_pair's_order": {"agree": 0, "disagree": 0, "too_close_to_tell": 3}}, "HSE06 against r²SCAN": {"on_each_member's_sign": {"agree": 3, "disagree": 0}, "on_each_pair's_order": {"agree": 0, "disagree": 0, "too_close_to_tell": 3}, "mean_difference": 0.00667, "mean_absolute_difference_as_percent_of_the_mean_size": 0.0, "mean_absolute_difference_in_changes_between_members_as_percent_of_their_mean_size": null}, "PBEsol against r²SCAN": {"on_each_member's_sign": {"agree": 3, "disagree": 0}, "on_each_pair's_order": {"agree": 0, "disagree": 0, "too_close_to_tell": 3}, "mean_difference": 0.07, "mean_absolute_difference_as_percent_of_the_mean_size": 0.0, "mean_absolute_difference_in_changes_between_members_as_percent_of_their_mean_size": null}}}, {"quantity": "shift from the substrate's own line, of a surface atom that the species has changed, in eV", "methods_and_checks": ["Plane-wave PAW DFT in VASP 6.6.1, as the difference of total energies with and without a core hole, corrected on a surface for the hole's periodic images. Each functional takes the same structure, which r²SCAN+rVV10 in our DFT code relaxed, mostly from a learned potential's proposal. Each element's binding energies are tied to one measured line, so the functionals' agreement on their size shows little, and it's their changes between members that test them. The runs have a frozen core, and on our test molecules r²SCAN's 2p shifts of Al, Si, P and S were on average 6 to 7% larger than all-electron PySCF's, by up to 0.6 eV, and some metals' were off by as large a share or more. A small shift whose initial- and final-state parts nearly cancel can be off by a larger one. A member with unlike atoms of an element gives the sort that its note names. Unless the quantity names an element, that atom can be of another element from one member to the next, as the one that binds comes first. Outside metals each face has its own zero, its vacuum level, so a change of binding energy between faces includes that of their potentials, and spectra wouldn't show it as it stands. Members can differ in their site and coverage, and their own records have the known errors."], "members": [{"member": "Cl", "note": "1s of surface N bonded to 2 Si, and to Hf of the species; its sort is unchecked against measurements", "r²SCAN": -0.64, "HSE06": -0.62, "PBEsol": -0.58}, {"member": "NEtMe", "note": "1s of surface N bonded to H and Si, and to Hf of the species; its sort is unchecked against measurements", "r²SCAN": -0.14, "HSE06": -0.13, "PBEsol": -0.13}, {"member": "NMe₂", "note": "1s of surface N bonded to H and Si, and to Hf of the species; its sort is unchecked against measurements", "r²SCAN": -0.17, "HSE06": -0.15, "PBEsol": -0.16}], "agreement": {"margin": 0.1, "all methods": {"on_each_member's_sign": {"agree": 3, "disagree": 0}, "on_each_pair's_order": {"agree": 2, "disagree": 0, "too_close_to_tell": 1}}, "HSE06 against r²SCAN": {"on_each_member's_sign": {"agree": 3, "disagree": 0}, "on_each_pair's_order": {"agree": 2, "disagree": 0, "too_close_to_tell": 1}, "mean_difference": 0.0167, "mean_absolute_difference_as_percent_of_the_mean_size": 5.3, "mean_absolute_difference_in_changes_between_members_as_percent_of_their_mean_size": 2.0}, "PBEsol against r²SCAN": {"on_each_member's_sign": {"agree": 3, "disagree": 0}, "on_each_pair's_order": {"agree": 2, "disagree": 0, "too_close_to_tell": 1}, "mean_difference": 0.0267, "mean_absolute_difference_as_percent_of_the_mean_size": 8.4, "mean_absolute_difference_in_changes_between_members_as_percent_of_their_mean_size": 10.0}}}, {"quantity": "C 1s binding energy from the clean face's vacuum level, in eV", "methods_and_checks": ["Plane-wave PAW DFT in VASP 6.6.1, as the difference of total energies with and without a core hole, corrected on a surface for the hole's periodic images. Each functional takes the same structure, which r²SCAN+rVV10 in our DFT code relaxed, mostly from a learned potential's proposal. Each element's binding energies are tied to one measured line, so the functionals' agreement on their size shows little, and it's their changes between members that test them. The runs have a frozen core, and on our test molecules r²SCAN's 2p shifts of Al, Si, P and S were on average 6 to 7% larger than all-electron PySCF's, by up to 0.6 eV, and some metals' were off by as large a share or more. A small shift whose initial- and final-state parts nearly cancel can be off by a larger one. A member with unlike atoms of an element gives the sort that its note names. Unless the quantity names an element, that atom can be of another element from one member to the next, as the one that binds comes first. Outside metals each face has its own zero, its vacuum level, so a change of binding energy between faces includes that of their potentials, and spectra wouldn't show it as it stands. Members can differ in their site and coverage, and their own records have the known errors."], "members": [{"member": "NEtMe", "note": "1s of C in C6H18HfN3, bonded to 2 H, N and C; its sort is unchecked against measurements", "r²SCAN": 289.17, "HSE06": 289.19, "PBEsol": 289.21}, {"member": "NMe₂", "note": "1s of C in C4H14HfN3, bonded to 3 H and N; its sort is unchecked against measurements", "r²SCAN": 289.19, "HSE06": 289.19, "PBEsol": 289.2}], "agreement": {"margin": 0.1, "all methods": {"on_each_member's_sign": {"agree": 2, "disagree": 0}, "on_each_pair's_order": {"agree": 0, "disagree": 0, "too_close_to_tell": 1}}, "HSE06 against r²SCAN": {"on_each_member's_sign": {"agree": 2, "disagree": 0}, "on_each_pair's_order": {"agree": 0, "disagree": 0, "too_close_to_tell": 1}, "mean_difference": 0.01, "mean_absolute_difference_as_percent_of_the_mean_size": 0.0, "mean_absolute_difference_in_changes_between_members_as_percent_of_their_mean_size": null}, "PBEsol against r²SCAN": {"on_each_member's_sign": {"agree": 2, "disagree": 0}, "on_each_pair's_order": {"agree": 0, "disagree": 0, "too_close_to_tell": 1}, "mean_difference": 0.025, "mean_absolute_difference_as_percent_of_the_mean_size": 0.0, "mean_absolute_difference_in_changes_between_members_as_percent_of_their_mean_size": null}}}]}